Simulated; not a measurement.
{"material": "amorphous Zr₀.₉La₀.₁O₁.₉₅ on 4H-SiC", "family": "amorphous insulators on GaN and silicon carbide", "design": {"channel": "4H-SiC", "host": "Zr", "guest": "La", "share": 0.1, "nitrogen": 0}, "what": "one periodic stack of amorphous Zr₀.₉La₀.₁O₁.₉₅ and 4H-SiC(0001), with two interfaces", "formula": "La4Zr31C120H24O80Si120", "method": "Quenched from the melt with the learned potential PET-MAD, and partly relaxed in r²SCAN with the channel's inner planes held. The barriers use this stack's line-up, HSE06 edges for the channel, and dielectric-dependent PBE0 edges for the vibrating glass. The channel is two mirrored halves, whose backs are capped with hydrogen and face each other across a gap.", "check_against_measurements": {"summary": "Barriers for holes were compared with 18 photoemission values from three groups, mostly of simple oxides on GaN. A change of insulator within one group's values was 0.63 eV off, against 1.03 eV for predicting no change, but among the metal oxides alone it was hardly better than predicting no change. Barriers for electrons failed the same check (1.6 eV off, no better than no change), and oxynitrides, the interface's own dipole and the other properties are unchecked.", "properties": {"barrier for holes": {"bar": "missed, with an error in a change of 0.63 eV, where 0.5 was allowed and predicting no change gives 1.03", "least_change_taken_as_resolved": "0.65 eV"}}, "failed": {"barrier for electrons": "an error in a change of 1.63 eV, against a bar of 0.50 and 1.60 for predicting no change"}}, "known_limit": "Against 12 measured cases on GaN and SiC, ten of this method's conduction edges were within about 0.8 eV, as often high as low. MgO's was about 3 eV too low, and that of an oxide of Al and Ti 1.5 eV too high. So a change in the barrier for electrons between insulators was no better than predicting none.", "caveats": ["By our own rule, a cell is partly crystallised if its cations' strongest Bragg peak is over half a perfect crystal's. Glassy ones have 0.15 to 0.4 of it, and some lie between.", "The hybrid's gaps of these glasses can miss those of real films by about 2 eV either way. Silica's is 9.9 eV against a measured 8.9 (Afanas'ev and Stesmans, 2000), and MgO's barriers on GaN are 2.3 eV for holes and 0.1 for electrons, against a measured 1.2 and 2.8 (Supardan and colleagues, 2019)."], "quench_ps": 13.8, "partly_crystallised": false, "strongest_bragg_peak_of_the_cations": 0.246, "barriers_ev": {"electrons": 0.175, "holes": 2.253}, "r2scan_gap_at_one_k_point_ev": 2.605, "largest_force_left_ev_angstrom": 0.352, "structure_from_learned_potential": {"lattice_angstrom": [[9.228, 5.328, 0.0], [-9.228, 5.328, 0.0], [0.0, 0.0, 45.582]], "sites_fractional": [["Si", 0.9984, 0.4995, 0.6018], ["Si", 0.1669, 0.8325, 0.6018], ["Si", 0.9985, 0.0051, 0.6015], ["Si", 0.1651, 0.3335, 0.6024], ["Si", 0.3334, 0.668, 0.6021], ["Si", 0.3314, 0.1644, 0.6031], ["Si", 0.4988, 0.5003, 0.6005], ["Si", 0.6652, 0.8351, 0.6013], ["Si", 0.4978, 0.9985, 0.6015], ["Si", 0.6614, 0.3324, 0.6021], ["Si", 0.8362, 0.6725, 0.602], ["Si", 0.8289, 0.1671, 0.6007], ["C", 0.1663, 0.6663, 0.5879], ["C", 0.3321, 0.9995, 0.5881], ["C", 0.1676, 0.1689, 0.5883], ["C", 0.3312, 0.5009, 0.5882], ["C", 0.4977, 0.8331, 0.5876], ["C", 0.496, 0.3318, 0.5878], ["C", 0.6667, 0.6681, 0.5878], ["C", 0.8314, 0.0009, 0.5873], ["C", 0.6626, 0.1667, 0.5877], ["C", 0.8311, 0.5004, 0.5887], ["C", 0.0025, 0.8381, 0.5882], ["C", 0.999, 0.3333, 0.5879], ["Si", 0.1668, 0.6667, 0.5463], ["Si", 0.333, 1.0, 0.5464], ["Si", 0.1672, 0.1672, 0.5465], ["Si", 0.3325, 0.5001, 0.5463], ["Si", 0.4993, 0.8331, 0.5461], ["Si", 0.499, 0.3326, 0.5463], ["Si", 0.6668, 0.6669, 0.5462], ["Si", 0.833, 1.0, 0.546], ["Si", 0.6657, 0.1667, 0.5462], ["Si", 0.8327, 0.4999, 0.5466], ["Si", 0.0006, 0.8343, 0.5464], ["Si", 0.0001, 0.3334, 0.5463], ["C", 0.1667, 0.5, 0.5323], ["C", 0.3333, 0.8333, 0.5323], ["C", 0.1667, 1.0, 0.5323], ["C", 0.3333, 0.3333, 0.5323], ["C", 0.5, 0.6667, 0.5323], ["C", 0.5, 0.1667, 0.5323], ["C", 0.6667, 0.5, 0.5323], ["C", 0.8333, 0.8333, 0.5323], ["C", 0.6667, 1.0, 0.5323], ["C", 0.8333, 0.3333, 0.5323], ["C", 0.0, 0.6667, 0.5323], ["C", 0.0, 0.1667, 0.5323], ["Si", 0.1667, 0.5, 0.4907], ["Si", 0.3333, 0.8333, 0.4907], ["Si", 0.1667, 1.0, 0.4907], ["Si", 0.3333, 0.3333, 0.4907], ["Si", 0.5, 0.6667, 0.4907], ["Si", 0.5, 0.1667, 0.4907], ["Si", 0.6667, 0.5, 0.4907], ["Si", 0.8333, 0.8333, 0.4907], ["Si", 0.6667, 1.0, 0.4907], ["Si", 0.8333, 0.3333, 0.4907], ["Si", 0.0, 0.6667, 0.4907], ["Si", 0.0, 0.1667, 0.4907], ["C", 0.1667, 0.6667, 0.4769], ["C", 0.3333, 0.0, 0.4769], ["C", 0.1667, 0.1667, 0.4769], ["C", 0.3333, 0.5, 0.4769], ["C", 0.5, 0.8333, 0.4769], ["C", 0.5, 0.3333, 0.4769], ["C", 0.6667, 0.6667, 0.4769], ["C", 0.8333, 0.0, 0.4769], ["C", 0.6667, 0.1667, 0.4769], ["C", 0.8333, 0.5, 0.4769], ["C", 0.0, 0.8333, 0.4769], ["C", 0.0, 0.3333, 0.4769], ["Si", 0.1667, 0.6667, 0.4355], ["Si", 0.3333, 0.0, 0.4355], ["Si", 0.1667, 0.1667, 0.4355], ["Si", 0.3333, 0.5, 0.4355], ["Si", 0.5, 0.8333, 0.4355], ["Si", 0.5, 0.3333, 0.4355], ["Si", 0.6667, 0.6667, 0.4355], ["Si", 0.8333, 0.0, 0.4355], ["Si", 0.6667, 0.1667, 0.4355], ["Si", 0.8333, 0.5, 0.4355], ["Si", 0.0, 0.8333, 0.4355], ["Si", 0.0, 0.3333, 0.4355], ["C", 1.0, 0.5, 0.4218], ["C", 0.1667, 0.8333, 0.4218], ["C", 0.0, 0.0, 0.4218], ["C", 0.1667, 0.3333, 0.4218], ["C", 0.3333, 0.6667, 0.4218], ["C", 0.3333, 0.1667, 0.4218], ["C", 0.5, 0.5, 0.4218], ["C", 0.6667, 0.8333, 0.4218], ["C", 0.5, 1.0, 0.4218], ["C", 0.6667, 0.3333, 0.4218], ["C", 0.8333, 0.6667, 0.4218], ["C", 0.8333, 0.1667, 0.4218], ["Si", 1.0, 0.5, 0.3803], ["Si", 0.1667, 0.8333, 0.3803], ["Si", 0.0, 0.0, 0.3803], ["Si", 0.1667, 0.3333, 0.3803], ["Si", 0.3333, 0.6667, 0.3803], ["Si", 0.3333, 0.1667, 0.3803], ["Si", 0.5, 0.5, 0.3803], ["Si", 0.6667, 0.8333, 0.3803], ["Si", 0.5, 1.0, 0.3803], ["Si", 0.6667, 0.3333, 0.3803], ["Si", 0.8333, 0.6667, 0.3803], ["Si", 0.8333, 0.1667, 0.3803], ["C", 0.1667, 0.6667, 0.3664], ["C", 0.3333, 0.0, 0.3664], ["C", 0.1667, 0.1667, 0.3664], ["C", 0.3333, 0.5, 0.3664], ["C", 0.5, 0.8333, 0.3664], ["C", 0.5, 0.3333, 0.3664], ["C", 0.6667, 0.6667, 0.3664], ["C", 0.8333, 0.0, 0.3664], ["C", 0.6667, 0.1667, 0.3664], ["C", 0.8333, 0.5, 0.3664], ["C", 0.0, 0.8333, 0.3664], ["C", 0.0, 0.3333, 0.3664], ["H", 0.1667, 0.6667, 0.3429], ["H", 0.3333, 0.0, 0.3429], ["H", 0.1667, 0.1667, 0.3429], ["H", 0.3333, 0.5, 0.3429], ["H", 0.5, 0.8333, 0.3429], ["H", 0.5, 0.3333, 0.3429], ["H", 0.6667, 0.6667, 0.3429], ["H", 0.8333, 0.0, 0.3429], ["H", 0.6667, 0.1667, 0.3429], ["H", 0.8333, 0.5, 0.3429], ["H", 0.0, 0.8333, 0.3429], ["H", 0.0, 0.3333, 0.3429], ["Si", 0.0028, 0.5031, 0.9998], ["Si", 0.1681, 0.8359, 0.0004], ["Si", 0.0042, 0.0086, 0.0001], ["Si", 0.1705, 0.3416, 0.9995], ["Si", 0.3362, 0.6696, 0.9983], ["Si", 0.3343, 0.1702, 0.9994], ["Si", 0.5032, 0.5045, 0.9996], ["Si", 0.6687, 0.8379, 0.0011], ["Si", 0.4997, 0.0023, 0.9999], ["Si", 0.6693, 0.3412, 0.0001], ["Si", 0.8389, 0.674, 0.9991], ["Si", 0.8357, 0.1695, 0.0007], ["C", 0.1698, 0.6692, 0.0133], ["C", 0.3338, 0.0035, 0.0137], ["C", 0.1699, 0.1734, 0.0133], ["C", 0.3375, 0.5057, 0.0133], ["C", 0.5003, 0.8355, 0.0135], ["C", 0.501, 0.3363, 0.0133], ["C", 0.6705, 0.6703, 0.0134], ["C", 0.8363, 0.0039, 0.0143], ["C", 0.6676, 0.1711, 0.0131], ["C", 0.8372, 0.5063, 0.0135], ["C", 0.0028, 0.8394, 0.0133], ["C", 0.0022, 0.3369, 0.014], ["Si", 0.1674, 0.6669, 0.0549], ["Si", 0.3333, 0.0007, 0.0551], ["Si", 0.1672, 0.1679, 0.055], ["Si", 0.3341, 0.5013, 0.0549], ["Si", 0.4994, 0.8332, 0.055], ["Si", 0.5, 0.3336, 0.055], ["Si", 0.6674, 0.667, 0.055], ["Si", 0.8341, 0.0008, 0.0554], ["Si", 0.6666, 0.1675, 0.0549], ["Si", 0.8341, 0.5013, 0.055], ["Si", 0.0002, 0.8342, 0.055], ["Si", 0.0005, 0.334, 0.0552], ["C", 0.1667, 0.5, 0.0689], ["C", 0.3333, 0.8333, 0.0689], ["C", 0.1667, 1.0, 0.0689], ["C", 0.3333, 0.3333, 0.0689], ["C", 0.5, 0.6667, 0.0689], ["C", 0.5, 0.1667, 0.0689], ["C", 0.6667, 0.5, 0.0689], ["C", 0.8333, 0.8333, 0.0689], ["C", 0.6667, 1.0, 0.0689], ["C", 0.8333, 0.3333, 0.0689], ["C", 0.0, 0.6667, 0.0689], ["C", 0.0, 0.1667, 0.0689], ["Si", 0.1667, 0.5, 0.1105], ["Si", 0.3333, 0.8333, 0.1105], ["Si", 0.1667, 1.0, 0.1105], ["Si", 0.3333, 0.3333, 0.1105], ["Si", 0.5, 0.6667, 0.1105], ["Si", 0.5, 0.1667, 0.1105], ["Si", 0.6667, 0.5, 0.1105], ["Si", 0.8333, 0.8333, 0.1105], ["Si", 0.6667, 1.0, 0.1105], ["Si", 0.8333, 0.3333, 0.1105], ["Si", 0.0, 0.6667, 0.1105], ["Si", 0.0, 0.1667, 0.1105], ["C", 0.1667, 0.6667, 0.1243], ["C", 0.3333, 0.0, 0.1243], ["C", 0.1667, 0.1667, 0.1243], ["C", 0.3333, 0.5, 0.1243], ["C", 0.5, 0.8333, 0.1243], ["C", 0.5, 0.3333, 0.1243], ["C", 0.6667, 0.6667, 0.1243], ["C", 0.8333, 0.0, 0.1243], ["C", 0.6667, 0.1667, 0.1243], ["C", 0.8333, 0.5, 0.1243], ["C", 0.0, 0.8333, 0.1243], ["C", 0.0, 0.3333, 0.1243], ["Si", 0.1667, 0.6667, 0.1657], ["Si", 0.3333, 0.0, 0.1657], ["Si", 0.1667, 0.1667, 0.1657], ["Si", 0.3333, 0.5, 0.1657], ["Si", 0.5, 0.8333, 0.1657], ["Si", 0.5, 0.3333, 0.1657], ["Si", 0.6667, 0.6667, 0.1657], ["Si", 0.8333, 0.0, 0.1657], ["Si", 0.6667, 0.1667, 0.1657], ["Si", 0.8333, 0.5, 0.1657], ["Si", 0.0, 0.8333, 0.1657], ["Si", 0.0, 0.3333, 0.1657], ["C", 1.0, 0.5, 0.1794], ["C", 0.1667, 0.8333, 0.1794], ["C", 0.0, 0.0, 0.1794], ["C", 0.1667, 0.3333, 0.1794], ["C", 0.3333, 0.6667, 0.1794], ["C", 0.3333, 0.1667, 0.1794], ["C", 0.5, 0.5, 0.1794], ["C", 0.6667, 0.8333, 0.1794], ["C", 0.5, 1.0, 0.1794], ["C", 0.6667, 0.3333, 0.1794], ["C", 0.8333, 0.6667, 0.1794], ["C", 0.8333, 0.1667, 0.1794], ["Si", 1.0, 0.5, 0.221], ["Si", 0.1667, 0.8333, 0.221], ["Si", 0.0, 0.0, 0.221], ["Si", 0.1667, 0.3333, 0.221], ["Si", 0.3333, 0.6667, 0.221], ["Si", 0.3333, 0.1667, 0.221], ["Si", 0.5, 0.5, 0.221], ["Si", 0.6667, 0.8333, 0.221], ["Si", 0.5, 1.0, 0.221], ["Si", 0.6667, 0.3333, 0.221], ["Si", 0.8333, 0.6667, 0.221], ["Si", 0.8333, 0.1667, 0.221], ["C", 0.1667, 0.6667, 0.2348], ["C", 0.3333, 0.0, 0.2348], ["C", 0.1667, 0.1667, 0.2348], ["C", 0.3333, 0.5, 0.2348], ["C", 0.5, 0.8333, 0.2348], ["C", 0.5, 0.3333, 0.2348], ["C", 0.6667, 0.6667, 0.2348], ["C", 0.8333, 0.0, 0.2348], ["C", 0.6667, 0.1667, 0.2348], ["C", 0.8333, 0.5, 0.2348], ["C", 0.0, 0.8333, 0.2348], ["C", 0.0, 0.3333, 0.2348], ["H", 0.1667, 0.6667, 0.2583], ["H", 0.3333, 0.0, 0.2583], ["H", 0.1667, 0.1667, 0.2583], ["H", 0.3333, 0.5, 0.2583], ["H", 0.5, 0.8333, 0.2583], ["H", 0.5, 0.3333, 0.2583], ["H", 0.6667, 0.6667, 0.2583], ["H", 0.8333, 0.0, 0.2583], ["H", 0.6667, 0.1667, 0.2583], ["H", 0.8333, 0.5, 0.2583], ["H", 0.0, 0.8333, 0.2583], ["H", 0.0, 0.3333, 0.2583], ["O", 0.9959, 0.3803, 0.9069], ["O", 0.5485, 0.1283, 0.7474], ["O", 0.597, 0.0502, 0.6915], ["O", 0.9992, 0.68, 0.6926], ["O", 0.0033, 0.916, 0.915], ["Zr", 0.4891, 0.4861, 0.7353], ["O", 0.2617, 0.1309, 0.8807], ["O", 0.129, 0.8809, 0.8264], ["O", 0.9285, 0.2733, 0.7012], ["O", 0.4287, 0.6962, 0.8299], ["Zr", 0.3436, 0.4855, 0.6676], ["O", 0.3289, 0.0454, 0.6985], ["Zr", 0.7089, 0.5712, 0.8108], ["O", 0.6647, 0.8617, 0.7911], ["O", 0.483, 0.9883, 0.9644], ["O", 0.635, 0.3152, 0.6943], ["O", 0.9986, 0.4968, 0.9637], ["O", 0.0843, 0.2471, 0.7562], ["Zr", 0.0017, 0.2039, 0.8787], ["O", 0.9725, 0.0157, 0.8593], ["O", 0.6576, 0.2033, 0.915], ["O", 0.7821, 0.091, 0.7434], ["O", 0.8349, 0.9855, 0.6901], ["O", 0.5384, 0.088, 0.8057], ["O", 0.3302, 0.7968, 0.6934], ["Zr", 0.7372, 0.2359, 0.7179], ["O", 0.0002, 0.72, 0.8817], ["Zr", 0.5411, 0.8562, 0.6697], ["O", 0.5137, 0.5063, 0.9638], ["O", 0.8741, 0.4416, 0.7388], ["Zr", 0.1973, 0.4827, 0.9282], ["O", 0.5145, 0.6709, 0.6858], ["Zr", 0.9131, 0.6499, 0.7354], ["O", 0.9805, 0.8914, 0.7393], ["O", 0.1379, 0.7445, 0.7471], ["O", 0.6773, 0.8487, 0.9655], ["O", 0.8428, 0.516, 0.9169], ["O", 0.1641, 0.8291, 0.9644], ["Zr", 0.3368, 0.9102, 0.7304], ["O", 0.4925, 0.4977, 0.6366], ["O", 0.7085, 0.7147, 0.915], ["O", 0.6559, 0.8421, 0.6368], ["Zr", 0.0768, 0.8829, 0.7841], ["O", 0.7055, 0.5891, 0.724], ["La", 0.1124, 0.4618, 0.7364], ["Zr", 0.8264, 0.9653, 0.8217], ["O", 0.8468, 0.6886, 0.6373], ["O", 0.1348, 0.2952, 0.8416], ["O", 0.4953, 0.9935, 0.6382], ["O", 0.0008, 0.0261, 0.6374], ["Zr", 0.7197, 0.2577, 0.8252], ["O", 0.3381, 0.2138, 0.8173], ["O", 0.8272, 0.1698, 0.6363], ["Zr", 0.6488, 0.5123, 0.9331], ["Zr", 0.8274, 0.3196, 0.9391], ["Zr", 0.4524, 0.6771, 0.7853], ["O", 0.0076, 0.0188, 0.9636], ["O", 0.3142, 0.5318, 0.8882], ["Zr", 0.4462, 0.2895, 0.8616], ["O", 0.3315, 0.1472, 0.6395], ["O", 0.2733, 0.0078, 0.7663], ["O", 0.4978, 0.8752, 0.902], ["La", 0.6885, 0.5406, 0.6705], ["O", 0.7913, 0.4723, 0.8425], ["O", 0.8095, 0.1491, 0.8051], ["O", 0.6407, 0.3234, 0.638], ["O", 0.1699, 0.8227, 0.6383], ["O", 0.2524, 0.4778, 0.7974], ["O", 0.5279, 0.4873, 0.8418], ["O", 0.1397, 0.2453, 0.9123], ["O", 0.3249, 0.1671, 0.9633], ["Zr", 0.1452, 0.653, 0.6665], ["O", 0.1665, 0.6582, 0.9186], ["Zr", 0.196, 0.0996, 0.9287], ["O", 0.8925, 0.679, 0.7822], ["O", 0.8449, 0.2607, 0.8623], ["Zr", 0.6405, 0.0675, 0.8844], ["Zr", 0.6338, 0.0218, 0.7748], ["O", 0.373, 0.5765, 0.7443], ["Zr", 0.9537, 0.0632, 0.7284], ["O", 0.1657, 0.3332, 0.6391], ["La", 0.582, 0.7041, 0.871], ["Zr", 0.1945, 0.2639, 0.7941], ["Zr", 0.3561, 0.8502, 0.9339], ["Zr", 0.0203, 0.7274, 0.9291], ["O", 0.0092, 0.5073, 0.6377], ["O", 0.687, 0.9557, 0.8529], ["O", 0.6534, 0.3626, 0.7949], ["Zr", 0.8235, 0.9168, 0.9345], ["O", 0.6816, 0.3626, 0.9638], ["O", 0.7725, 0.758, 0.8336], ["O", 0.5743, 0.5821, 0.7802], ["O", 0.1063, 0.1539, 0.6964], ["O", 0.3319, 0.6688, 0.9614], ["O", 0.4417, 0.843, 0.7619], ["La", 0.1003, 0.9497, 0.6737], ["Zr", 0.4936, 0.1499, 0.6673], ["O", 0.4181, 0.3948, 0.6959], ["O", 0.1847, 0.5062, 0.6881], ["Zr", 0.9625, 0.1706, 0.6661], ["O", 0.8361, 0.1715, 0.9649], ["O", 0.3369, 0.6698, 0.6395], ["Zr", 0.9313, 0.5037, 0.8746], ["O", 0.3703, 0.3129, 0.7628], ["O", 0.819, 0.0595, 0.9058], ["O", 0.5215, 0.4024, 0.8999], ["O", 0.5622, 0.1859, 0.8585], ["O", 0.0218, 0.0372, 0.7962], ["Zr", 0.2491, 0.5184, 0.8442], ["O", 0.1782, 0.3619, 0.964], ["Zr", 0.1008, 0.9262, 0.8665], ["O", 0.2421, 0.9338, 0.9136], ["O", 0.0981, 0.5626, 0.849], ["O", 0.8486, 0.6836, 0.9622], ["Zr", 0.4503, 0.1918, 0.7817]]}, "structure_after_r2scan": {"lattice_angstrom": [[9.228, 5.328, 0.0], [-9.228, 5.328, 0.0], [0.0, 0.0, 45.582]], "sites_fractional": [["Si", 0.9959, 0.4953, 0.6016], ["Si", 0.1663, 0.8304, 0.6017], ["Si", 0.0006, 0.0067, 0.6014], ["Si", 0.171, 0.3342, 0.6004], ["Si", 0.3301, 0.6652, 0.6011], ["Si", 0.3324, 0.1619, 0.6027], ["Si", 0.5011, 0.5004, 0.5999], ["Si", 0.6673, 0.8314, 0.5992], ["Si", 0.5013, 0.9965, 0.6019], ["Si", 0.6614, 0.3289, 0.6023], ["Si", 0.8363, 0.6713, 0.6019], ["Si", 0.832, 0.1636, 0.6021], ["C", 0.1633, 0.6637, 0.5876], ["C", 0.3338, 0.9967, 0.5883], ["C", 0.1698, 0.1675, 0.5875], ["C", 0.3345, 0.5017, 0.5871], ["C", 0.498, 0.8306, 0.5875], ["C", 0.4971, 0.3305, 0.5879], ["C", 0.6683, 0.6653, 0.5867], ["C", 0.8332, 0.0003, 0.5868], ["C", 0.6665, 0.1652, 0.5883], ["C", 0.8305, 0.4984, 0.5887], ["C", 0.003, 0.838, 0.5884], ["C", 0.0001, 0.3309, 0.5881], ["Si", 0.166, 0.6662, 0.5461], ["Si", 0.3333, 0.9993, 0.5465], ["Si", 0.1676, 0.1667, 0.5461], ["Si", 0.3335, 0.5004, 0.5458], ["Si", 0.4991, 0.8328, 0.546], ["Si", 0.4992, 0.3324, 0.5463], ["Si", 0.6672, 0.6661, 0.5457], ["Si", 0.8337, 0.0005, 0.5458], ["Si", 0.6668, 0.1664, 0.5465], ["Si", 0.8324, 0.4994, 0.5467], ["Si", 0.0007, 0.8345, 0.5465], ["Si", 0.9997, 0.3326, 0.5463], ["C", 0.1667, 0.5, 0.5323], ["C", 0.3333, 0.8333, 0.5323], ["C", 0.1667, 1.0, 0.5323], ["C", 0.3333, 0.3333, 0.5323], ["C", 0.5, 0.6667, 0.5323], ["C", 0.5, 0.1667, 0.5323], ["C", 0.6667, 0.5, 0.5323], ["C", 0.8333, 0.8333, 0.5323], ["C", 0.6667, 1.0, 0.5323], ["C", 0.8333, 0.3333, 0.5323], ["C", 0.0, 0.6667, 0.5323], ["C", 0.0, 0.1667, 0.5323], ["Si", 0.1667, 0.5, 0.4907], ["Si", 0.3333, 0.8333, 0.4907], ["Si", 0.1667, 1.0, 0.4907], ["Si", 0.3333, 0.3333, 0.4907], ["Si", 0.5, 0.6667, 0.4907], ["Si", 0.5, 0.1667, 0.4907], ["Si", 0.6667, 0.5, 0.4907], ["Si", 0.8333, 0.8333, 0.4907], ["Si", 0.6667, 1.0, 0.4907], ["Si", 0.8333, 0.3333, 0.4907], ["Si", 0.0, 0.6667, 0.4907], ["Si", 0.0, 0.1667, 0.4907], ["C", 0.1667, 0.6667, 0.4769], ["C", 0.3333, 0.0, 0.4769], ["C", 0.1667, 0.1667, 0.4769], ["C", 0.3333, 0.5, 0.4769], ["C", 0.5, 0.8333, 0.4769], ["C", 0.5, 0.3333, 0.4769], ["C", 0.6667, 0.6667, 0.4769], ["C", 0.8333, 0.0, 0.4769], ["C", 0.6667, 0.1667, 0.4769], ["C", 0.8333, 0.5, 0.4769], ["C", 0.0, 0.8333, 0.4769], ["C", 0.0, 0.3333, 0.4769], ["Si", 0.1667, 0.6667, 0.4355], ["Si", 0.3333, 0.0, 0.4355], ["Si", 0.1667, 0.1667, 0.4355], ["Si", 0.3333, 0.5, 0.4355], ["Si", 0.5, 0.8333, 0.4355], ["Si", 0.5, 0.3333, 0.4355], ["Si", 0.6667, 0.6667, 0.4355], ["Si", 0.8333, 0.0, 0.4355], ["Si", 0.6667, 0.1667, 0.4355], ["Si", 0.8333, 0.5, 0.4355], ["Si", 0.0, 0.8333, 0.4355], ["Si", 0.0, 0.3333, 0.4355], ["C", 1.0, 0.5, 0.4218], ["C", 0.1667, 0.8333, 0.4218], ["C", 0.0, 0.0, 0.4218], ["C", 0.1667, 0.3333, 0.4218], ["C", 0.3333, 0.6667, 0.4218], ["C", 0.3333, 0.1667, 0.4218], ["C", 0.5, 0.5, 0.4218], ["C", 0.6667, 0.8333, 0.4218], ["C", 0.5, 1.0, 0.4218], ["C", 0.6667, 0.3333, 0.4218], ["C", 0.8333, 0.6667, 0.4218], ["C", 0.8333, 0.1667, 0.4218], ["Si", 1.0, 0.5, 0.3803], ["Si", 0.1667, 0.8333, 0.3803], ["Si", 0.0, 0.0, 0.3803], ["Si", 0.1667, 0.3333, 0.3803], ["Si", 0.3333, 0.6667, 0.3803], ["Si", 0.3333, 0.1667, 0.3803], ["Si", 0.5, 0.5, 0.3803], ["Si", 0.6667, 0.8333, 0.3803], ["Si", 0.5, 1.0, 0.3803], ["Si", 0.6667, 0.3333, 0.3803], ["Si", 0.8333, 0.6667, 0.3803], ["Si", 0.8333, 0.1667, 0.3803], ["C", 0.1667, 0.6667, 0.3664], ["C", 0.3333, 0.0, 0.3664], ["C", 0.1667, 0.1667, 0.3664], ["C", 0.3333, 0.5, 0.3664], ["C", 0.5, 0.8333, 0.3664], ["C", 0.5, 0.3333, 0.3664], ["C", 0.6667, 0.6667, 0.3664], ["C", 0.8333, 0.0, 0.3664], ["C", 0.6667, 0.1667, 0.3664], ["C", 0.8333, 0.5, 0.3664], ["C", 0.0, 0.8333, 0.3664], ["C", 0.0, 0.3333, 0.3664], ["H", 0.1667, 0.6667, 0.3429], ["H", 0.3333, 0.0, 0.3429], ["H", 0.1667, 0.1667, 0.3429], ["H", 0.3333, 0.5, 0.3429], ["H", 0.5, 0.8333, 0.3429], ["H", 0.5, 0.3333, 0.3429], ["H", 0.6667, 0.6667, 0.3429], ["H", 0.8333, 0.0, 0.3429], ["H", 0.6667, 0.1667, 0.3429], ["H", 0.8333, 0.5, 0.3429], ["H", 0.0, 0.8333, 0.3429], ["H", 0.0, 0.3333, 0.3429], ["Si", 0.0001, 0.5003, 0.9998], ["Si", 0.1662, 0.8325, 0.0004], ["Si", 0.0022, 0.0044, 0.9999], ["Si", 0.1679, 0.3379, 0.9995], ["Si", 0.3342, 0.6658, 0.9986], ["Si", 0.3321, 0.1666, 0.9993], ["Si", 0.501, 0.501, 0.9997], ["Si", 0.6667, 0.8347, 0.001], ["Si", 0.498, 0.999, 0.9999], ["Si", 0.667, 0.337, 0.0003], ["Si", 0.8359, 0.6701, 0.9991], ["Si", 0.8341, 0.1663, 0.0011], ["C", 0.1679, 0.6663, 0.0132], ["C", 0.3322, 0.0005, 0.0135], ["C", 0.1677, 0.1701, 0.0132], ["C", 0.3355, 0.5021, 0.0133], ["C", 0.499, 0.8328, 0.0135], ["C", 0.499, 0.3332, 0.0132], ["C", 0.6683, 0.6674, 0.0133], ["C", 0.8347, 0.0007, 0.0142], ["C", 0.6658, 0.1678, 0.0131], ["C", 0.8346, 0.5032, 0.0135], ["C", 0.0009, 0.8359, 0.0132], ["C", 0.0005, 0.3346, 0.0139], ["Si", 0.167, 0.6663, 0.0549], ["Si", 0.333, 0.0001, 0.055], ["Si", 0.1667, 0.1673, 0.0549], ["Si", 0.3338, 0.5006, 0.0549], ["Si", 0.4992, 0.8327, 0.055], ["Si", 0.4995, 0.333, 0.055], ["Si", 0.6671, 0.6665, 0.055], ["Si", 0.8339, 0.0001, 0.0554], ["Si", 0.6661, 0.1668, 0.055], ["Si", 0.8337, 0.5008, 0.0551], ["Si", 0.9999, 0.8336, 0.055], ["Si", 0.0003, 0.3337, 0.0552], ["C", 0.1667, 0.5, 0.0689], ["C", 0.3333, 0.8333, 0.0689], ["C", 0.1667, 1.0, 0.0689], ["C", 0.3333, 0.3333, 0.0689], ["C", 0.5, 0.6667, 0.0689], ["C", 0.5, 0.1667, 0.0689], ["C", 0.6667, 0.5, 0.0689], ["C", 0.8333, 0.8333, 0.0689], ["C", 0.6667, 1.0, 0.0689], ["C", 0.8333, 0.3333, 0.0689], ["C", 0.0, 0.6667, 0.0689], ["C", 0.0, 0.1667, 0.0689], ["Si", 0.1667, 0.5, 0.1105], ["Si", 0.3333, 0.8333, 0.1105], ["Si", 0.1667, 1.0, 0.1105], ["Si", 0.3333, 0.3333, 0.1105], ["Si", 0.5, 0.6667, 0.1105], ["Si", 0.5, 0.1667, 0.1105], ["Si", 0.6667, 0.5, 0.1105], ["Si", 0.8333, 0.8333, 0.1105], ["Si", 0.6667, 1.0, 0.1105], ["Si", 0.8333, 0.3333, 0.1105], ["Si", 0.0, 0.6667, 0.1105], ["Si", 0.0, 0.1667, 0.1105], ["C", 0.1667, 0.6667, 0.1243], ["C", 0.3333, 0.0, 0.1243], ["C", 0.1667, 0.1667, 0.1243], ["C", 0.3333, 0.5, 0.1243], ["C", 0.5, 0.8333, 0.1243], ["C", 0.5, 0.3333, 0.1243], ["C", 0.6667, 0.6667, 0.1243], ["C", 0.8333, 0.0, 0.1243], ["C", 0.6667, 0.1667, 0.1243], ["C", 0.8333, 0.5, 0.1243], ["C", 0.0, 0.8333, 0.1243], ["C", 0.0, 0.3333, 0.1243], ["Si", 0.1667, 0.6667, 0.1657], ["Si", 0.3333, 0.0, 0.1657], ["Si", 0.1667, 0.1667, 0.1657], ["Si", 0.3333, 0.5, 0.1657], ["Si", 0.5, 0.8333, 0.1657], ["Si", 0.5, 0.3333, 0.1657], ["Si", 0.6667, 0.6667, 0.1657], ["Si", 0.8333, 0.0, 0.1657], ["Si", 0.6667, 0.1667, 0.1657], ["Si", 0.8333, 0.5, 0.1657], ["Si", 0.0, 0.8333, 0.1657], ["Si", 0.0, 0.3333, 0.1657], ["C", 1.0, 0.5, 0.1794], ["C", 0.1667, 0.8333, 0.1794], ["C", 0.0, 0.0, 0.1794], ["C", 0.1667, 0.3333, 0.1794], ["C", 0.3333, 0.6667, 0.1794], ["C", 0.3333, 0.1667, 0.1794], ["C", 0.5, 0.5, 0.1794], ["C", 0.6667, 0.8333, 0.1794], ["C", 0.5, 1.0, 0.1794], ["C", 0.6667, 0.3333, 0.1794], ["C", 0.8333, 0.6667, 0.1794], ["C", 0.8333, 0.1667, 0.1794], ["Si", 1.0, 0.5, 0.221], ["Si", 0.1667, 0.8333, 0.221], ["Si", 0.0, 0.0, 0.221], ["Si", 0.1667, 0.3333, 0.221], ["Si", 0.3333, 0.6667, 0.221], ["Si", 0.3333, 0.1667, 0.221], ["Si", 0.5, 0.5, 0.221], ["Si", 0.6667, 0.8333, 0.221], ["Si", 0.5, 1.0, 0.221], ["Si", 0.6667, 0.3333, 0.221], ["Si", 0.8333, 0.6667, 0.221], ["Si", 0.8333, 0.1667, 0.221], ["C", 0.1667, 0.6667, 0.2348], ["C", 0.3333, 0.0, 0.2348], ["C", 0.1667, 0.1667, 0.2348], ["C", 0.3333, 0.5, 0.2348], ["C", 0.5, 0.8333, 0.2348], ["C", 0.5, 0.3333, 0.2348], ["C", 0.6667, 0.6667, 0.2348], ["C", 0.8333, 0.0, 0.2348], ["C", 0.6667, 0.1667, 0.2348], ["C", 0.8333, 0.5, 0.2348], ["C", 0.0, 0.8333, 0.2348], ["C", 0.0, 0.3333, 0.2348], ["H", 0.1667, 0.6667, 0.2583], ["H", 0.3333, 0.0, 0.2583], ["H", 0.1667, 0.1667, 0.2583], ["H", 0.3333, 0.5, 0.2583], ["H", 0.5, 0.8333, 0.2583], ["H", 0.5, 0.3333, 0.2583], ["H", 0.6667, 0.6667, 0.2583], ["H", 0.8333, 0.0, 0.2583], ["H", 0.6667, 0.1667, 0.2583], ["H", 0.8333, 0.5, 0.2583], ["H", 0.0, 0.8333, 0.2583], ["H", 0.0, 0.3333, 0.2583], ["O", 0.992, 0.3665, 0.9074], ["O", 0.5422, 0.1147, 0.7487], ["O", 0.5863, 0.039, 0.6931], ["O", 0.9734, 0.6606, 0.6914], ["O", 0.9994, 0.8977, 0.915], ["Zr", 0.478, 0.4583, 0.7355], ["O", 0.2534, 0.1142, 0.8801], ["O", 0.1144, 0.8607, 0.8261], ["O", 0.9158, 0.251, 0.7025], ["O", 0.42, 0.6767, 0.8297], ["Zr", 0.3646, 0.5208, 0.666], ["O", 0.3081, 0.0048, 0.6964], ["Zr", 0.6988, 0.5502, 0.8112], ["O", 0.6554, 0.8405, 0.7907], ["O", 0.4823, 0.9839, 0.9643], ["O", 0.6143, 0.2935, 0.6954], ["O", 0.993, 0.4951, 0.9635], ["O", 0.078, 0.2411, 0.7551], ["Zr", 0.9962, 0.1856, 0.8792], ["O", 0.9647, 0.9971, 0.859], ["O", 0.6586, 0.1927, 0.9149], ["O", 0.7665, 0.0667, 0.7428], ["O", 0.828, 0.959, 0.69], ["O", 0.5291, 0.0659, 0.8066], ["O", 0.2612, 0.7247, 0.7025], ["Zr", 0.7241, 0.2219, 0.7192], ["O", 0.0, 0.7036, 0.882], ["Zr", 0.6395, 0.9033, 0.6709], ["O", 0.5097, 0.5002, 0.9637], ["O", 0.8659, 0.4301, 0.7378], ["Zr", 0.1957, 0.4723, 0.928], ["O", 0.5178, 0.7023, 0.6847], ["Zr", 0.8971, 0.6362, 0.7349], ["O", 0.9702, 0.8828, 0.7376], ["O", 0.114, 0.7284, 0.7505], ["O", 0.6741, 0.8424, 0.9653], ["O", 0.8368, 0.5033, 0.9167], ["O", 0.1617, 0.8242, 0.9641], ["Zr", 0.3153, 0.8836, 0.7313], ["O", 0.5006, 0.5062, 0.6361], ["O", 0.7, 0.6975, 0.9146], ["O", 0.6698, 0.8309, 0.6343], ["Zr", 0.0642, 0.8606, 0.7838], ["O", 0.6916, 0.5715, 0.7232], ["La", 0.1119, 0.4645, 0.7329], ["Zr", 0.8176, 0.9454, 0.8218], ["O", 0.8454, 0.6864, 0.6374], ["O", 0.1228, 0.276, 0.8414], ["O", 0.5081, 0.9932, 0.6383], ["O", 0.0081, 0.0368, 0.6371], ["Zr", 0.7119, 0.2361, 0.8256], ["O", 0.3283, 0.1977, 0.8177], ["O", 0.836, 0.1592, 0.6385], ["Zr", 0.6417, 0.4977, 0.9336], ["Zr", 0.8242, 0.3114, 0.9398], ["Zr", 0.4445, 0.6562, 0.7851], ["O", 0.0043, 0.0091, 0.9632], ["O", 0.3082, 0.5159, 0.8874], ["Zr", 0.44, 0.2723, 0.8624], ["O", 0.3327, 0.1429, 0.6388], ["O", 0.2638, 0.9875, 0.767], ["O", 0.4939, 0.86, 0.9026], ["La", 0.69, 0.5187, 0.6695], ["O", 0.7838, 0.4528, 0.8427], ["O", 0.8001, 0.1292, 0.8043], ["O", 0.6397, 0.3151, 0.6382], ["O", 0.1632, 0.8153, 0.6386], ["O", 0.246, 0.4589, 0.7976], ["O", 0.5184, 0.4683, 0.8422], ["O", 0.1374, 0.2303, 0.9121], ["O", 0.3222, 0.1613, 0.9632], ["Zr", 0.1359, 0.6449, 0.6651], ["O", 0.1654, 0.6464, 0.919], ["Zr", 0.1909, 0.0835, 0.9292], ["O", 0.8727, 0.6625, 0.7819], ["O", 0.8396, 0.2423, 0.8625], ["Zr", 0.6366, 0.0515, 0.8851], ["Zr", 0.6216, 0.9996, 0.7749], ["O", 0.3662, 0.5541, 0.744], ["Zr", 0.9479, 0.0599, 0.7284], ["O", 0.1847, 0.3421, 0.6367], ["La", 0.5717, 0.6875, 0.8712], ["Zr", 0.1827, 0.2449, 0.7935], ["Zr", 0.3545, 0.8415, 0.9347], ["Zr", 0.017, 0.7103, 0.9298], ["O", 0.9949, 0.4917, 0.6377], ["O", 0.6792, 0.9407, 0.8525], ["O", 0.644, 0.3408, 0.7955], ["Zr", 0.8189, 0.8966, 0.9347], ["O", 0.6767, 0.3531, 0.9639], ["O", 0.7607, 0.7382, 0.8338], ["O", 0.5628, 0.557, 0.7805], ["O", 0.0976, 0.1449, 0.695], ["O", 0.33, 0.6626, 0.9617], ["O", 0.4276, 0.8205, 0.7623], ["La", 0.0633, 0.9254, 0.6731], ["Zr", 0.4778, 0.1278, 0.6671], ["O", 0.4215, 0.41, 0.6938], ["O", 0.157, 0.4597, 0.6823], ["Zr", 0.0118, 0.2242, 0.665], ["O", 0.8345, 0.1674, 0.9653], ["O", 0.3151, 0.657, 0.6378], ["Zr", 0.9249, 0.4871, 0.8746], ["O", 0.3559, 0.2833, 0.7621], ["O", 0.8146, 0.0391, 0.9057], ["O", 0.5143, 0.3837, 0.9007], ["O", 0.5552, 0.1673, 0.859], ["O", 0.0108, 0.0207, 0.7952], ["Zr", 0.2396, 0.4994, 0.8437], ["O", 0.1728, 0.3551, 0.9639], ["Zr", 0.0942, 0.9092, 0.8666], ["O", 0.2428, 0.9234, 0.9132], ["O", 0.0874, 0.5425, 0.848], ["O", 0.8435, 0.6772, 0.962], ["Zr", 0.4387, 0.1692, 0.7834]]}, "definitions": "The barrier for holes is the channel's valence edge less the insulator's, and that for electrons is the insulator's conduction edge less the channel's. By our own rule, the glass's valence edge passes over one filled level for every 20 anions, which in oxides usually puts it 0.2 to 0.7 eV under the highest, and with nitrogen can put it further. Its conduction edge passes over up to as many empty levels that are spread over fewer than ten atoms.", "run_times": ["r²SCAN and HSE06 on the channel's crystal (8 atoms): 8 s on 16 vCPUs (Intel Xeon).", "melt, quench and vibrations of the glass with PET-MAD, 6 runs (103 atoms): 1,222 to 3,414 s each on 4 vCPUs (AMD EPYC, Intel Xeon).", "r²SCAN relaxation of the glass in the DFT code, 6 runs (103 atoms): 112 to 885 s each on 16 vCPUs (AMD EPYC, Intel Xeon).", "levels of the glass in the DFT code, once with HSE06 and twice with dielectric-dependent PBE0, 6 runs (103 atoms): 249 to 346 s each on 16 vCPUs (AMD EPYC, Intel Xeon).", "melt and quench of the insulator on the channel with PET-MAD, 10 runs (283 atoms): 1,343 to 1,985 s each on 16 vCPUs (AMD EPYC).", "r²SCAN relaxation of the stack in the DFT code, 10 runs (379 atoms): 257 to 617 s each on 16 vCPUs (Intel Xeon)."]}